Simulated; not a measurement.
{"what": "The passage of one Co atom through monolayer 1T-ZrS₂ with one S vacancy in the upper face.", "series": ["Metals through monolayer 1T-ZrS₂ with one S vacancy in the upper face (the metal changes)", "Co through openings in monolayer 1T-ZrS₂ (the opening changes)", "Co through sheets with one chalcogen vacancy in the upper face (the sheet changes)"], "method": "Plane-wave PAW DFT in our DFT code, with a smooth cutoff about 510 eV, Gaussian smearing of 0.01 eV, a dipole correction and a search for lower electronic states at each minimum and top. Structures, and every value that names no other method, are from r²SCAN+rVV10 on Γ alone, at its own lattice constant. The values of HSE06+rVV10, rev-vdW-DF2, RPBE are single points at those structures, and not their own minima or saddles. HSE06's rVV10 has our DFT code's own fitted damping. RPBE has no dispersion. Each value under energies includes the change that r²SCAN+rVV10 gave on a Γ-centred 3×3 k-mesh. The periodic cell is neutral, with one guest, and the sheet free-standing, with no substrate, metal film or field. Energies are static, with no zero-point or thermal terms, and with collinear spin and no spin–orbit coupling.", "search": "The learned potential PET-MAD-S 1.6 proposed the structures: it dropped the atom on up to ten spots of each face (or of one, where they're alike) and put it at 16 random places in the sheet, all within 2.7 Å of the defect's middle, and relaxed 15 ways through, of which 1 had its minima relaxed in DFT. The minima and tops given here were then relaxed in r²SCAN+rVV10, with every atom free and the cell fixed, the tops by a climbing elastic band. The atom was also dropped into the widest channel in r²SCAN+rVV10 itself. The path is the lowest over all those hops, which may be joined through copies by symmetry. Hops that looked far lower than the highest weren't climbed. No path was tried on which the atom stays behind in place of one of the sheet's, so a lower route may exist.", "lab_check": "The barriers are unchecked, as we found no measured one for a metal's passage through a known opening. Against related measurements, mostly on supported sheets or bulk crystals, r²SCAN+rVV10 missed two of our marks. Taking a top under the free atom's energy plus 0.3 eV as passable, it gave 4 of 5 reported outcomes (3 of them inferred with DFT's help), but not the only one that was blocked, Au at bilayer silica. For K on graphene it gave a binding 46% (0.46 eV) stronger, and a height just over 7% lower, than those on graphite, against marks of 25% and 7%. It met our marks on 6 bond lengths in graphene's holes (1.2% off on average; 4 are EXAFS fits of N-doped carbon powders) and on adatoms' sites and magnetism (5 of 6 right, but not Co's site).", "known_errors": "The search can miss a lower path or minimum. A second one, with other random starts and twice the effort, moved 5 of 58 random cases' barriers by over 0.1 eV: one down by 0.4 eV (53%), and four up by 8 to 14%. Another learned potential led DFT to a barrier over 0.1 eV lower in 2 of 27 (by 4 to 5%), and to such a deeper minimum in 1 of 28 (by 7% of its binding). Cells about twice as large moved 10 barriers by 0.05 eV on average (1.5% of their mean, but 45% of the smallest), and their binding energies by up to 7%, though the cases that depend most on the k-mesh weren't among them. In 4 cases VASP, on the same structures, differed by up to 0.02 eV in the barrier (at most 8%) and up to 0.13 eV in the binding energy (29% of that one).", "definitions": "A minimum counts if the guest has pulled none of the sheet's atoms from its place and lies within 3.5 Å of the defect's axis, or else only where no other was found. A landing is the lowest such one that an atom dropped from that side relaxed into, which can lie within the sheet, or at which the proposed paths stopped at over 1.9 Å from the middle on that side, if the way from there has the same top. A barrier is the path's top over that landing, so it leaves out the energy to get away again afterwards. The binding energy is the free atom's and the empty sheet's, less that of the deepest minimum that counts, which needn't lie on the path. A height is over the sheet's middle plane, as that lies about the atom. The solid metal is hcp Co.", "empty_sheet": {"cell": "Zr16S31", "unstrained_lattice_constant_A": 3.678, "faces_are_alike": false, "widest_straight_channel_radius_to_the_nuclei_A": 2.06, "cell_moment_muB": {"r²SCAN+rVV10": 0.0, "HSE06+rVV10": 0.0, "rev-vdW-DF2": 0.0, "RPBE": 0.0}, "highest_filled_and_lowest_empty_level_from_the_upper_vacuum_eV": {"r²SCAN+rVV10": [-5.3, -5.15], "HSE06+rVV10": [-5.33, -5.0]}, "about": "This is the lowest form that was found from starts near the plain cut. One whose atoms have hopped to other sites could be lower.", "largest_move_as_the_opening_relaxed_A": 0.44}, "free_atom_moment_muB": {"r²SCAN+rVV10": 3.0, "HSE06+rVV10": 3.0, "rev-vdW-DF2": 3.0, "RPBE": 3.0}, "outcome": "In r²SCAN+rVV10 the cell's moment is 3 μB at the upper landing and 1 at the top, so the barrier assumes that the spin changes freely on the way.", "energies": {"barrier_from_above_eV": {"r²SCAN+rVV10": 1.35, "HSE06+rVV10": 1.51, "rev-vdW-DF2": 0.95, "RPBE": 1.22}, "barrier_from_below_eV": {"r²SCAN+rVV10": 2.2, "HSE06+rVV10": 1.79, "rev-vdW-DF2": 2.39, "RPBE": 2.44}, "binding_energy_eV": {"r²SCAN+rVV10": 4.48, "HSE06+rVV10": 3.32, "rev-vdW-DF2": 5.0, "RPBE": 4.11}, "top_over_the_free_atom_eV": {"r²SCAN+rVV10": -2.28, "HSE06+rVV10": -1.54, "rev-vdW-DF2": -2.61, "RPBE": -1.67}, "deepest_minimum_over_the_solid_metal_eV": {"r²SCAN+rVV10": 0.41}, "top_over_the_solid_metal_eV": {"r²SCAN+rVV10": 2.61}, "deepest_minimum_over_an_adatom_on_the_perfect_sheet_eV": {"r²SCAN+rVV10": -0.68, "HSE06+rVV10": -0.29, "rev-vdW-DF2": -0.96, "RPBE": -0.75}, "top_over_an_adatom_on_the_perfect_sheet_eV": {"r²SCAN+rVV10": 1.52, "HSE06+rVV10": 1.5, "rev-vdW-DF2": 1.43, "RPBE": 1.69}}, "agreement": {"barrier_from_above": "The 4 functionals span 0.56 eV (41% of r²SCAN+rVV10's value), and agree on the sign.", "binding_energy": "The 4 functionals span 1.68 eV (38% of r²SCAN+rVV10's value), and agree on the sign.", "top_over_the_free_atom": "The 4 functionals span 1.07 eV (47% of r²SCAN+rVV10's value), and agree on the sign."}, "rates": {"about": "log₁₀ of the passages a second of an atom at the upper landing, by Arrhenius's law with an assumed, and not calculated, attempt frequency of 10¹³ per second. It leaves out getting away on the far side, and the atom's leaving by easier ways.", "at_100_C": {"r²SCAN+rVV10": -5.2, "HSE06+rVV10": -7.4, "rev-vdW-DF2": 0.2, "RPBE": -3.5, "spread_in_decades": 7.6}, "at_400_C": {"r²SCAN+rVV10": 2.9, "HSE06+rVV10": 1.7, "rev-vdW-DF2": 5.9, "RPBE": 3.9, "spread_in_decades": 4.2}}, "landing_from_above": {"height_A": 1.79, "nearest_neighbours_A": {"S": [2.29, 2.29], "Zr": [2.75, 2.75, 3.07]}, "guest_hirshfeld_moment_muB": 1.99, "guest_bader_charge_e": 0.04, "largest_move_of_a_sheet_atom_A": 0.33, "cell_moment_muB": {"r²SCAN+rVV10": 3.0, "HSE06+rVV10": 3.0, "rev-vdW-DF2": 1.0, "RPBE": 3.0}, "about_the_moments": "On the finer k-mesh r²SCAN+rVV10 gives the cell 2.11 μB, so these moments, and the splitting of any levels, come partly from the coarser one.", "highest_filled_and_lowest_empty_level_from_the_upper_vacuum_eV": {"r²SCAN+rVV10": [-5.15, -5.05], "HSE06+rVV10": [-5.19, -4.91]}}, "landing_from_below": {"height_A": -1.36, "nearest_neighbours_A": {"S": [2.14, 2.14, 2.14], "Zr": [2.66, 2.66, 2.66]}, "guest_hirshfeld_moment_muB": 0.32, "guest_bader_charge_e": -0.01, "largest_move_of_a_sheet_atom_A": 0.14, "cell_moment_muB": {"r²SCAN+rVV10": 1.0, "HSE06+rVV10": 1.0, "rev-vdW-DF2": 1.0, "RPBE": 1.0}, "about_the_moments": "On the finer k-mesh r²SCAN+rVV10 gives the cell 0.78 μB, so these moments, and the splitting of any levels, come partly from the coarser one.", "highest_filled_and_lowest_empty_level_from_the_upper_vacuum_eV": {"r²SCAN+rVV10": [-5.38, -5.23], "HSE06+rVV10": [-5.45, -5.09]}}, "top_of_the_path": {"height_A": 0.35, "nearest_neighbours_A": {"Zr": [2.35, 2.6, 2.6], "S": [2.44, 2.44]}, "guest_hirshfeld_moment_muB": 1.68, "guest_bader_charge_e": -0.16, "largest_move_of_a_sheet_atom_A": 0.35, "cell_moment_muB": {"r²SCAN+rVV10": 1.0, "HSE06+rVV10": 1.0, "rev-vdW-DF2": 1.0, "RPBE": 1.0}, "about_the_moments": "On the finer k-mesh r²SCAN+rVV10 gives the cell 1.22 μB, so these moments, and the splitting of any levels, come partly from the coarser one.", "highest_filled_and_lowest_empty_level_from_the_upper_vacuum_eV": {"r²SCAN+rVV10": [-5.41, -5.24], "HSE06+rVV10": [-5.44, -5.09]}, "energy_of_bending_the_sheet_alone_eV": 0.38}, "path": {"about": "From above to below, in r²SCAN+rVV10, without the finer mesh. Energies count from the landing from above, and the images' include the smearing's entropy.", "steps": [{"minimum_eV": 0.0, "height_A": 1.79, "nearest_neighbours_A": {"S": [2.29, 2.29], "Zr": [2.75, 2.75, 3.07]}}, {"hop": "climbed", "top_eV": 0.16, "images_height_A": [1.79, 1.6, 1.25, 1.01, 0.96], "images_eV": [0.0, 0.08, 0.16, -0.04, -0.06], "images_cell_moment_muB": [3.0, 3.0, 1.0, 1.0, 1.0]}, {"minimum_eV": -0.06, "height_A": 0.96, "nearest_neighbours_A": {"S": [2.2, 2.2, 2.32], "Zr": [2.56, 2.6, 2.6]}}, {"hop": "climbed", "top_eV": 1.3, "images_height_A": [0.96, 1.76, 1.76, 1.71, 0.35, -0.78, -1.36], "images_eV": [-0.06, 0.17, 0.28, 0.4, 1.3, -0.18, -0.77], "images_cell_moment_muB": [1.0, 1.0, 1.0, 1.0, 1.0, 1.0, 1.0]}, {"minimum_eV": -0.77, "height_A": -1.36, "nearest_neighbours_A": {"S": [2.14, 2.14, 2.14], "Zr": [2.66, 2.66, 2.66]}}], "crosses_this_far_from_the_axis_A": 0.3}, "structures": {"about": "Cartesian positions in Å, from r²SCAN+rVV10, of the guest and of 24 of the sheet's atoms about its way.", "cell": [[14.714, 0.0, 0.0], [-7.357, 12.742, 0.0], [0.0, 0.0, 17.0]], "empty": ["Zr -2.12 1.22 -0.30", "S -1.79 -1.03 -1.42", "S -1.84 3.08 1.37", "S -3.85 2.22 -1.59", "Zr 1.88 -5.37 0.07", "Zr 0.00 -2.44 -0.30", "S 1.75 -3.13 1.37", "S 0.00 -4.44 -1.59", "Zr 2.12 1.22 -0.30", "S 3.59 0.05 1.37", "S 1.79 -1.03 -1.42", "Zr 0.00 4.25 0.01", "S 1.84 3.08 1.37", "S 0.00 2.06 -1.42", "Zr 3.68 -2.12 0.01", "S 3.68 -4.26 -1.41", "S 5.53 -1.05 -1.41", "S 3.85 2.22 -1.59", "S -3.59 0.05 1.37", "S -5.53 -1.05 -1.41", "Zr -1.88 -5.37 0.07", "Zr -3.68 -2.12 0.01", "S -1.75 -3.13 1.37", "S -3.68 -4.26 -1.41"], "landing_from_above": ["Co 1.44 -0.83 1.56", "Zr -2.01 1.16 -0.19", "S -1.86 -1.01 -1.52", "S -1.80 3.09 1.43", "S -3.78 2.18 -1.43", "Zr 1.83 -5.30 0.04", "Zr 0.01 -2.18 -0.37", "S 1.77 -3.09 1.41", "S 0.03 -4.40 -1.52", "Zr 1.90 1.08 -0.37", "S 3.56 0.01 1.41", "S 1.93 -1.12 -1.71", "Zr 0.00 4.26 0.00", "S 1.80 3.01 1.33", "S -0.05 2.12 -1.52", "Zr 3.68 -2.13 -0.09", "S 3.69 -4.30 -1.44", "S 5.57 -1.05 -1.44", "S 3.83 2.17 -1.52", "S -3.57 0.02 1.44", "S -5.52 -1.02 -1.38", "Zr -1.84 -5.32 0.06", "Zr -3.68 -2.13 0.01", "S -1.71 -3.07 1.33", "S -3.65 -4.26 -1.42"], "landing_from_below": ["Co 0.00 0.00 -1.47", "Zr -2.03 1.17 -0.20", "S -1.86 -1.07 -1.52", "S -1.83 3.11 1.40", "S -3.78 2.19 -1.53", "Zr 1.88 -5.34 0.06", "Zr 0.00 -2.34 -0.20", "S 1.78 -3.14 1.40", "S 0.00 -4.37 -1.53", "Zr 2.03 1.17 -0.20", "S 3.61 0.03 1.40", "S 1.86 -1.07 -1.52", "Zr 0.00 4.20 -0.05", "S 1.83 3.11 1.40", "S 0.00 2.14 -1.52", "Zr 3.63 -2.10 -0.05", "S 3.68 -4.28 -1.41", "S 5.55 -1.04 -1.41", "S 3.78 2.18 -1.53", "S -3.61 0.03 1.40", "S -5.55 -1.04 -1.41", "Zr -1.88 -5.34 0.06", "Zr -3.64 -2.10 -0.05", "S -1.78 -3.14 1.40", "S -3.68 -4.28 -1.41"], "top_of_the_path": ["Co 0.00 -0.25 0.30", "Zr -2.01 1.26 -0.33", "S -1.67 -1.07 -1.27", "S -1.80 3.14 1.33", "S -3.86 2.22 -1.60", "Zr 1.88 -5.42 0.07", "Zr 0.00 -2.59 0.02", "S 1.87 -3.27 1.53", "S 0.00 -4.50 -1.49", "Zr 2.01 1.26 -0.33", "S 3.56 0.10 1.38", "S 1.67 -1.07 -1.27", "Zr 0.00 4.30 -0.09", "S 1.80 3.15 1.33", "S 0.00 2.23 -1.60", "Zr 3.67 -2.11 0.10", "S 3.64 -4.22 -1.39", "S 5.48 -1.07 -1.39", "S 3.86 2.22 -1.60", "S -3.56 0.10 1.38", "S -5.48 -1.07 -1.39", "Zr -1.88 -5.42 0.07", "Zr -3.67 -2.11 0.10", "S -1.87 -3.27 1.53", "S -3.64 -4.22 -1.39"]}, "run_times": ["relaxation with r²SCAN+rVV10 in our DFT code (3 atoms): 7 s on 8 vCPUs (AMD EPYC).", "starting structures, relaxed by the learned potential PET-MAD-S 1.6 (47 atoms): 32 s on 4 vCPUs (AMD EPYC).", "r²SCAN+rVV10 relaxations in our DFT code, with searches for lower electronic states, 22 runs (47 to 48 atoms): 45 to 735 s each on 16 vCPUs (AMD EPYC, Intel Xeon).", "a search for resting places and paths, by the learned potential PET-MAD-S 1.6 (48 atoms): 335 s on 8 vCPUs (Intel Xeon).", "r²SCAN+rVV10 climbing elastic band in our DFT code, with a search for lower electronic states at its top, 2 runs (48 atoms): 834 to 1,502 s each on 16 vCPUs (AMD EPYC).", "single points in our DFT code, with searches for lower electronic states, by r²SCAN+rVV10, rev-vdW-DF2, RPBE, 5 runs (1 to 48 atoms): 174 to 674 s each on 16 vCPUs (AMD EPYC, Intel Xeon).", "HSE06+rVV10 single point in our DFT code, started from r²SCAN+rVV10's, with searches for lower electronic states, 4 runs (1 to 48 atoms): 24 to 36 s each on one H200.", "single points in our DFT code, with searches for lower electronic states, by r²SCAN+rVV10 (47 atoms): 203 s on 16 vCPUs (AMD EPYC).", "HSE06+rVV10 single point in our DFT code, started from r²SCAN+rVV10's, with searches for lower electronic states (47 atoms): 931 s on 16 vCPUs (AMD EPYC).", "r²SCAN+rVV10 relaxation of the solid metal in our DFT code (2 atoms): 12 s on 8 vCPUs (AMD EPYC)."]}